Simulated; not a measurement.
{"formula": "Bi2O2(TeO3)", "space_group": "Aem2", "property": "point defect", "of": {"defect": "Bi on Te's site"}, "method": {"name": "DD-RSH-CAM supercell at one k-point, with the atoms held where r²SCAN+rVV10 left them after a search in PBEsol, and corrected for its size", "program": "VASP 6.6.1, with our DFT code for the band gap and the permittivities, and pydefect 0.10.1 for the correction", "known_error": "This sort of defect wasn't checked systematically, but donors' levels deeper than 0.1 eV were 0.4 eV from measured ones on average, and anion vacancies' 0.2 eV."}, "notes": ["Charges from +1 to −1 were calculated, in a supercell of 96 atoms whose images lie 11.5 Å apart. There, at one mean-value k-point, away from Γ, VASP relaxed seven defect structures with PBEsol, and then, with r²SCAN+rVV10, the best at each charge that the defect held. A relaxation stops, often at its first step in the second functional, once it is predicted to gain under 4 meV more in the first or 8 meV in the second, and that gain is counted. One that runs out of steps may have up to 50 meV left. The size correction (after Kumagai and Oba) uses a static permittivity of 17 to 51 by axis.", "VASP then ran DD-RSH-CAM on four of the defect's structures and on the perfect cell, with the atoms held. Those are the states that were stable in r²SCAN or might become so, and the hybrid hasn't tested any other charge. The valence-band top is the perfect cell's highest level, moved by r²SCAN's step from its k-point to the true top, and the gap of 3.8 eV is DD-RSH-CAM's by our DFT code. These values leave out spin–orbit coupling, which narrows the ground state's gap by 0.07 eV. DD-RSH-CAM's share of exact exchange falls from 100% at short range to 19% at long range, which is the inverse of the crystal's electronic permittivity, and is half way between at 0.4 Å.", "Only the nearest neighbours are listed, so longer bonds may be left out.", "In our tests on nine oxides of Zn, Cd or main-group metals, DD-RSH-CAM's gap was always wider than the measured one, by 0.7 eV on average. So this gap may be too wide, and levels may lie nearer one edge or both than is given.", "The remaining notes are on the crystal's structure and ground state.", "Without spin–orbit coupling, a wide gap in r²SCAN+rVV10 of an oxide of Bi is typically within about 10% of the measured edge of absorption."], "caution": "Some of these results are doubtful; see the notes after them.", "structure": {"cell": {"a": 11.542, "b": 16.442, "c": 5.497}, "sites": [["Bi", "4c", 0.1208, 0.25, 0], ["Bi", "4c", 0.3763, 0.25, 0.4822], ["Bi", "8d", 0.1088, 0.085, 0.4682], ["Te", "8d", 0.3685, 0.0797, 0.9602], ["O", "4a", 0, 0, 0.2671], ["O", "4c", 0.2095, 0.25, 0.3492], ["O", "8d", 0.0186, 0.1606, 0.1884], ["O", "8d", 0.2349, 0.0454, 0.1216], ["O", "8d", 0.2965, 0.1593, 0.7682], ["O", "8d", 0.4336, 0.1449, 0.2061]], "relaxed_in": "r²SCAN+rVV10", "starting_structure": "a measured one from the Crystallography Open Database"}, "values": {"host_band_gap_eV": 3.78, "stable_charges": null, "transition_levels": [{"charges": "+1/-1", "above_valence_band_eV": null, "below_conduction_band_eV": null}]}, "ground_state": {"method": "r²SCAN+rVV10", "program": "our DFT code", "energy_above_hull_meV_per_atom": 0, "magnetic_order": "none"}, "notes_on_the_results": {"notes": ["The study in r²SCAN has these doubts. At a charge of +1, but for the move of the valence-band top to HSE06's, holes are bound hardly more deeply than in the perfect crystal, if at all, and may lie on the host. So that charge isn't counted. Whether a charge more positive than −1 is stable isn't known, since that turns on an energy that this method can't give. The hybrid ran only on its structures, so a level beside a charge of +1 isn't settled here either.", "As the Fermi level rises through the gap, the defect's charge seems to go from +1 to −1. (+1/−1) isn't settled, and came out 0.87 eV above the valence-band top and 2.91 eV below the conduction-band bottom. It takes more than one electron at once, but there the charge 0 lies 0.07 eV higher, so near that a negative U isn't shown.", "Counting from the valence-band top, the study from r²SCAN+rVV10's energies, in HSE06's gap of 3.1 eV, has (+1/−1) at 0.58 eV. That puts (+1/−1) 2.56 eV below HSE06's conduction-band bottom. Not all of that study's levels are settled.", "At a charge of −1, it has 3 O at 2.09 to 2.15 Å, where Te had 3 O at 1.87 Å. At a charge of +1, it has 3 O at 2.08 to 2.17 Å, where Te had 3 O at 1.87 Å.", "At a charge of +1, DD-RSH-CAM leaves a force of 1.2 eV/Å, net of any in the perfect cell, on an atom, so that state might gain up to some tenths of an eV by relaxing."]}, "run_times": {"this_property": ["Our DFT code, r²SCAN DFPT permittivity and Born charges with their ground state (32 atoms, 45 k-points, further k-points of its own for the field's response): 54 s on 16 vCPUs (AMD EPYC).", "Our DFT code, RPA@r²SCAN dielectric matrix at one q-point with its ground state (32 atoms, 3 k-points, 2,176 empty bands, 100 eV screening cutoff): 2.8 min on 16 vCPUs (AMD EPYC).", "Our DFT code, DD-RSH-CAM single point (32 atoms, 24 k-points): 2.2 min on 32 vCPUs (AMD EPYC).", "Our DFT code, DD-RSH-CAM's screened stand-in single point with band energies (32 atoms, 24 k-points, bands at 1 k-point): 2.9 min on 32 vCPUs (AMD EPYC).", "Our DFT code, r²SCAN single point (32 atoms, 24 k-points): 40 s on 4 vCPUs (Intel Xeon 6975P-C).", "Our DFT code, r²SCAN single point (32 atoms, 96 k-points): 19 s on 16 vCPUs (AMD EPYC).", "Our DFT code, r²SCAN single point with band energies, 3 runs (32 atoms): from 35 s (48 k-points, bands at 4 k-points) to 1.9 min (24 k-points, bands at 28 k-points) on 4 vCPUs, summing to 3.4 min.", "Our DFT code, HSE06 single point with band energies (32 atoms, 24 k-points, bands at 1 k-point): 2.4 min on 32 vCPUs (AMD EPYC).", "Our DFT code, r²SCAN DFPT Γ-point phonons, permittivity and Born charges with their ground state (32 atoms, 45 k-points, further k-points of its own for the field's response): 11 s on one H100 GPU.", "Our DFT code, r²SCAN DFPT Γ-point phonons with their ground state (32 atoms, 120 k-points): 6.2 min on 16 vCPUs (AMD EPYC).", "pydefect, finite-size charge corrections, 13 runs: 2 to 4 s each on 4 vCPUs (AMD EPYC), summing to 42 s.", "Its runs, timed or not, include those on the perfect crystal, and the semilocal search for the defect's structures."]}}